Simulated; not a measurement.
{"formula": "Rb2CaMnI6", "space_group": "R-3", "property": "refractive index and optical absorption", "method": {"name": "r²SCAN+U+rVV10 by independent particles, moved to HSE06's gap, without excitons, local fields, phonons or spin–orbit coupling", "program": "dft", "known_error": "We have no test on magnets, and in our tests on 54 other crystals with direct gaps over 1.2 eV, it missed the refractive index measured below the gap by 3% on average."}, "notes": ["In a magnet one shift for all transitions is crude, and those within an ion's own shell, which colour many such crystals, are missing. If p, d or f levels of I form a band edge, spin–orbit coupling mixes them, which can brighten a weak or forbidden transition, though not one that parity forbids.", "Spin–orbit coupling, which is left out, narrows the band gap by an estimated 0.17 eV, and may move the onsets by as much.", "The onsets share the error of HSE06's gap. We have no test on such salts of divalent manganese, and in our tests on ten ionic halides without moments, to which it gave 4 to 6 eV, HSE06 was 1.1 to 2.6 eV narrower than the measured band gap.", "The remaining notes are on the crystal's structure and ground state.", "In our tests on five chlorides and bromides, the gap in r²SCAN with a U was up to 1.5 eV too narrow.", "With spin–orbit coupling a gap in r²SCAN+U+rVV10 is usually too narrow, so it needn't be nearer the real one than the gap without.", "r²SCAN+U+rVV10 can choose the wrong magnetic order, or give one to a crystal that really has none."], "caution": "The crystal's structure or ground state is in some doubt; see the notes after the results.", "values": {"refractive_index_at_long_wavelengths": 1.93, "electronic_permittivity": 3.72, "refractive_index_at_589_nm": 1.99, "birefringence_at_long_wavelengths": 0.01, "birefringence_at_589_nm": 0.01, "abbe_number": 21, "onset_of_direct_absorption_at_1_per_μm_eV": 4.31, "onset_above_band_gap_eV": 0.12, "onset_of_direct_absorption_at_10_per_μm_eV": 4.5, "direct_absorption_at_589_nm_per_μm": 0, "efficiency_of_an_ideal_solar_cell_0.5_μm_thick_by_direct_absorption_percent": 0.0}, "structure": {"cell": {"a": 8.417, "c": 19.867}, "sites": [["Rb", "6c", 0, 0, 0.2545], ["Ca", "3a", 0, 0, 0], ["Mn", "3b", 0, 0, 0.5], ["I", "18f", 0.0131, 0.4367, 0.2487]], "relaxed_in": "r²SCAN+U+rVV10 (U = 1.7 eV on Mn)", "starting_structure": "a calculated one from the Alexandria database"}, "ground_state": {"method": "r²SCAN+U+rVV10", "program": "dft", "energy_above_hull_meV_per_atom": 39, "magnetic_order": "antiferromagnetic"}, "notes_on_the_results": {"notes": ["Every transition is moved up by 0.57 eV, which makes the least direct gap 4.21 eV, as in HSE06. The band gap in HSE06 is 4.18 eV, and without phonons nothing is absorbed between the two.", "The transition across r²SCAN+U+rVV10's least direct gap is forbidden or nearly so: its Kane energy 2|p|²/m is under 0.01 eV. The first transition at that point whose mean Kane energy is 1 eV or more lies 0.07 eV higher.", "The polarisations' onsets lie close together: their spread, from where one reaches 1 per μm to where all do, is 0.08 eV.", "Up to 11 eV, the mean ε₂, smoothed by 0.1 eV, has peaks of 2.8 at 4.9 eV, 6.4 at 6.7 eV and 6.3 at 7.9 eV.", "The remaining notes are on the crystal's structure and ground state.", "The spins lie 8.2 Å or more apart and hardly couple, so they would be paramagnetic at all but the lowest temperatures.", "The ground state's band edges weren't searched for again with spin–orbit coupling, so its gap with that may be too wide."]}, "run_times": {"this_property": ["HSE06 single point with band energies (20 atoms, 16 k-points, bands at 4 k-points, spin-polarised): 2.0 min on 32 vCPUs (Intel Xeon).", "r²SCAN+U+rVV10 single point with independent-particle optics (20 atoms, 49 k-points, 300 bands, k·p interpolation between the k-points, spin-polarised): 2.6 min on 16 vCPUs (Intel Xeon).", "r²SCAN+U+rVV10 single point with independent-particle optics (20 atoms, 49 k-points, 1 k-point for the optics, 81 empty bands, spin-polarised): 83 s on 16 vCPUs (Intel Xeon).", "Together these used 2.2 vCPU-hours."]}}